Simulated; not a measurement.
{"formula": "Sc2Pd5Pt", "space_group": "Pbam", "property": "relaxed structure and formation energy", "method": {"name": "r²SCAN", "program": "dft", "known_error": "On alloys and other crystals with few anions or none in our tests, it missed measured formation enthalpies by 0.05 eV per atom and volumes by 1.5% on average. Its competing phases and elements may have used any of our builds. Put on one zero, their energies agreed within 0.13 meV per atom in nine of ten, but about one magnetic run in fifty ended in another state."}, "notes": ["A learned potential took the relaxation's first steps, and DFT finished it. No distortion of lower symmetry was looked for, except any that an order of spins or orbitals brings, so the crystal may be unstable against one.", "The values with spin–orbit coupling rest on a further run, with no atom moved. All the others leave it out.", "The hull is built from a list of measured and predicted phases of these elements, in the same method. Most of those were relaxed by a learned potential and then loosely by DFT, which in a few left the potential's cell as it was.", "In our tests the cohesive energies of 22 transition metals missed by 0.4 eV per atom on average, and a compound carries its elements' errors in proportion.", "The states at the Fermi level are averaged over about 0.1 eV.", "A label such as Pd1 counts that element's sites, in the structure's order.", "The formation energy is relative to hcp Sc (ferromagnetic in r²SCAN, unlike the real metal; the moments lower that metal by about 40 meV per Sc atom), fcc Pd (ferromagnetic in r²SCAN, unlike the real metal; the moments lower that metal by about 10 meV per Pd atom) and fcc Pt.", "Our list of phases has no other structure of this formula, so none was compared."], "structure": {"cell": {"a": 5.618, "b": 11.24, "c": 3.978}, "sites": [["Sc", "4g", 0.2479, 0.3761, 0], ["Pd", "2b", 0, 0, 0.5], ["Pd", "4g", 0.2503, 0.6255, 0], ["Pd", "4h", -0.0002, 0.25, 0.5], ["Pt", "2d", 0, 0.5, 0.5]], "relaxed_in": "r²SCAN", "before_relaxation": {"source": "a calculated one from the Alexandria database", "space_group": "Pbam", "cell": {"a": 5.658, "b": 11.321, "c": 4.017}, "sites": [["Sc", "4g", 0.2482, 0.376, 0], ["Pd", "2b", 0, 0, 0.5], ["Pd", "4g", 0.2494, 0.6253, 0], ["Pd", "4h", 0.0007, 0.25, 0.5], ["Pt", "2d", 0, 0.5, 0.5]]}}, "values": {"formation_energy_eV_per_atom": -0.911, "energy_above_hull_meV_per_atom": 2, "cohesive_energy_eV_per_atom": 5.19, "band_gap_eV": 0.0, "states_at_fermi_level_per_eV_per_atom": 0.65, "unenhanced_sommerfeld_coefficient_mJ_per_K2_per_mol_of_atoms": 1.52, "density_g_per_cm3": 10.8, "volume_Å3_per_atom": 15.7, "magnetic_order": "none", "formation_energy_with_spin_orbit_eV_per_atom": -0.901, "band_gap_with_spin_orbit_eV": 0.0, "states_at_fermi_level_with_spin_orbit_per_eV_per_atom": 0.64, "dimensions_of_bonding": 3, "is_polar": false, "nearest_neighbours_Å": {"Sc–Pd": 2.8, "Sc–Pt": 2.8, "Pd–Pd": 2.81, "Pd–Pt": 2.81}, "neighbours": {"Sc": "10 Pd (2 at 2.80, 4 at 2.81 and 4 at 2.82 Å) and 2 Pt at 2.80 Å [cuboctahedron]", "Pd1": "2 Pt at 2.81 Å, 6 Pd at 2.81 Å and 4 Sc at 2.81 Å [cuboctahedron]", "Pd2": "4 Sc (2 at 2.80 and 2 at 2.82 Å), 6 Pd at 2.81 Å and 2 Pt at 2.82 Å [cuboctahedron]", "Pd3": "7 Pd at 2.81 Å, 1 Pt at 2.81 Å and 4 Sc (2 at 2.81 and 2 at 2.82 Å) [cuboctahedron]", "Pt": "4 Sc at 2.80 Å and 8 Pd (4 at 2.81 and 4 at 2.82 Å) [cuboctahedron]"}, "shortest_distances_of_other_pairs_Å": {"Sc–Sc": 3.94, "Pt–Pt": 3.98}, "lowest_mixture_of_other_formulas": [{"formula": "ScPd3", "space_group": "Pm-3m", "share_of_atoms": 0.5, "formation_energy_eV_per_atom": -0.867, "structure_is_from": "the Materials Project"}, {"formula": "ScPd2Pt", "space_group": "P4/mmm", "share_of_atoms": 0.5, "formation_energy_eV_per_atom": -0.959, "structure_is_by_analogy": true}], "energy_above_that_mixture_meV_per_atom": 2}, "notes_on_the_results": {"notes": ["The relaxed crystal is itself among the listed phases, one from Alexandria.", "No lower state came from starting with parallel or opposed spins."]}, "run_times": {"relaxation_and_ground_state": ["The learned potential PET-MAD, first guess at the structure, which DFT may not use (16 atoms): 10 s on 4 vCPUs (AMD EPYC).", "r²SCAN single point, 5 runs (16 atoms): from 24 s (168 k-points, light settings) to 32 s (32 k-points, spin-polarised) on 4 vCPUs (Intel Xeon), summing to 2.4 min.", "r²SCAN single point, 9 runs: from 12 s (16 atoms, 140 k-points, spin-polarised, light settings) to 84 s (32 atoms, 96 k-points, spin-polarised, light settings) on 16 vCPUs, summing to 5.3 min.", "r²SCAN relaxation, 2 runs (16 atoms, 4 steps): 14 s (160 k-points) and 29 s (378 k-points) on 16 vCPUs (Intel Xeon).", "r²SCAN single point with band energies (16 atoms, 180 k-points, bands at 179 k-points): 29 s on 16 vCPUs (Intel Xeon).", "r²SCAN single point with density of states (16 atoms, 72 k-points, 576-point k-mesh for the density of states): 21 s on 16 vCPUs (Intel Xeon).", "r²SCAN+SOC single point with density of states (16 atoms, 72 k-points, 576-point k-mesh for the density of states): 81 s on 16 vCPUs (Intel Xeon).", "Together these used 2.4 vCPU-hours."]}}